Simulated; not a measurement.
{"formula": "CaFeZrNbO7", "space_group": "Cc", "property": "Bader charges", "method": {"name": "r²SCAN+U (U = 2.5 eV on Fe), with Bader's analysis of the density", "program": "our DFT code", "known_error": "In our tests on over 100 crystals, our DFT code's and VASP's mean charges of an element differed by 0.01 e in the median, and by about 0.3 e at most, in perchlorates, where our DFT code's match a calculation with all the electrons."}, "notes": ["Sites are numbered by element in the order of the structure's list, and are given only where an element's atoms differ by 0.05 e or more.", "A Bader charge is not an oxidation state: in a salt it's usually smaller, and in an alloy it also counts how the atoms share the space.", "Our own script averages the atoms' charges, and gives any maximum of the density on a bond between two like atoms of a non-metal or metalloid to those atoms.", "The remaining notes are on the crystal's structure and ground state.", "In our tests on oxides, the gap in r²SCAN with a U missed measured ones by 0.5 eV on average, and was about as often too wide as too narrow.", "r²SCAN+U can choose the wrong magnetic order, or give one to a crystal that really has none."], "values": {"mean_charges_e": {"Ca": 1.63, "Fe": 1.92, "Zr": 2.69, "Nb": 2.9, "O": -1.3}, "charges_of_unlike_sites_e": {"Fe1": 1.85, "Fe2": 1.98, "O1": -1.3, "O2": -1.3, "O3": -1.34, "O4": -1.32, "O5": -1.28, "O6": -1.34, "O7": -1.26, "O8": -1.27, "O9": -1.35, "O10": -1.33, "O11": -1.2, "O12": -1.33, "O13": -1.34, "O14": -1.3}, "mean_basin_volumes_Å3": {"Ca": 11.7, "Fe": 8.3, "Zr": 10.2, "Nb": 8.8, "O": 13.4}}, "structure": {"cell": {"a": 12.781, "b": 7.377, "c": 11.495, "beta": 100.81}, "sites": [["Ca", "4a", 0, 0.1244, 0], ["Ca", "4a", 0.2493, 0.1246, 0.5106], ["Fe", "4a", 0.0837, 0.0824, 0.7556], ["Fe", "4a", 0.3742, 0.3838, 0.7415], ["Zr", "4a", 0.0011, 0.357, 0.5228], ["Zr", "4a", 0.2533, 0.3717, 0.9734], ["Nb", "4a", 0.1254, 0.3737, 0.2481], ["Nb", "4a", 0.3702, 0.1117, 0.2596], ["O", "4a", 0.0171, 0.438, 0.7065], ["O", "4a", 0.0257, 0.1633, 0.2195], ["O", "4a", 0.0951, 0.1376, 0.5995], ["O", "4a", 0.1184, 0.3817, 0.4192], ["O", "4a", 0.1349, 0.373, 0.0844], ["O", "4a", 0.1569, 0.1363, 0.906], ["O", "4a", 0.2346, 0.1757, 0.2905], ["O", "4a", 0.2397, 0.4494, 0.7937], ["O", "4a", 0.3298, 0.4171, 0.567], ["O", "4a", 0.3357, 0.172, 0.0853], ["O", "4a", 0.3364, 0.1273, 0.7185], ["O", "4a", 0.4139, 0.3325, 0.9217], ["O", "4a", 0.4224, 0.0808, 0.4319], ["O", "4a", 0.4396, 0.3665, 0.283]], "relaxed_in": "r²SCAN+U (U = 2.5 eV on Fe)", "starting_structure": "a calculated one from the Materials Project"}, "ground_state": {"method": "r²SCAN+U", "program": "our DFT code", "energy_above_hull_meV_per_atom": 21, "magnetic_order": "antiferromagnetic"}, "notes_on_the_results": {"notes": ["The remaining notes are on the crystal's structure and ground state.", "Another structure of this formula, one from the Materials Project in space group C2/c, lies 9 meV per atom below the crystal."]}, "run_times": {"this_property": ["Our DFT code, r²SCAN+U single point with Bader charges (88 atoms, 48 k-points, spin-polarised): 17 min on 16 vCPUs (Intel Xeon)."]}}